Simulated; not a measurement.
{"what": "Modifying a surface, as before an etch: H replaced by Br, on Ge(110), with one H on each top Ge atom", "coverage": "12 exchanges in the cell, which is 8.8 per nm², or 2 for each (1×1) cell of the unreconstructed face", "series": "The coverage changes, through 1, 3, 6, 9 and 12 in the cell.", "method": "Plane-wave PAW DFT in our DFT code, with a smooth cutoff centred on 570 eV, a Γ-centred 3×3 mesh, a dipole correction, and Gaussian smearing of 0.02 eV, extrapolated to zero. Slabs and gases were relaxed in r²SCAN+rVV10. RPBE, rev-vdW-DF2 and HSE06 are single points on the r²SCAN+rVV10 structures and lattice, and of those only rev-vdW-DF2 has dispersion. The cell keeps the untreated lattice, so a modified layer can be strained. Energies have no zero-point, thermal or spin–orbit terms, and none is a barrier. Each slab's energy had a search for lower electronic states, spin-polarised ones included (a lighter one in HSE06). Each gas is the lowest of a few shapes, in each functional's own lowest spin, which needn't be the measured ground state.", "starting_surface": "Ge₆₀H₂₄, over 135.8 Å². The slab was cut from the bulk crystal, with 5 atomic layers and an H-capped back. The lowest layer and its H are held.", "search": "Basin hopping with short anneals, on the learned potentials PET-MAD-XS and PET-MAD-S (1.6), which have no spin, tried 19,311 structures, with the added atoms on the surface, in its bonds and beneath it. From the lowest, 200 more were tried on another learned potential. The lowest structures on like materials and with other added elements were also tried here, first on a learned potential. The surface's own atoms could move, but none was added or lost beyond the exchange, which fixes only the net composition. A structure didn't count if a molecule had come off (but for a hydride that hydrogen bonds hold), if two like added atoms had bonded, if one lay among the held atoms, or if it stood over 6 Å above the starting top. DFT calculated 20 of them and relaxed 3, with PET-MAD-S choosing the optimiser's steps. The lowest in this cell needn't be the real surface's form, nor one that it can reach.", "known_errors": "This kind's check against measurements passed for structures, and missed for energies and levels. In r²SCAN+rVV10, 25 bond lengths of adatoms on metals, Si and Ge were off by a mean 1.3% (0.03 Å), and the commonest site was right in all 30 layers, though for I on Ni(100) the lowest structure was a rebuilt one, and not the measured overlayer. It overbound H, O, Cl and I on metals by a mean 12% of the bond to the free atom (0.41 eV in 14 cases, against a mark of 8%), and by 28% in the four with a halogen. On those 14, rev-vdW-DF2 erred by 12% and RPBE by 5%. They take the lowest calculated coverage, which can be below the measured one. In r²SCAN+rVV10, eight changes of a work function, ionisation energy or electron affinity were off by a mean 38% (0.51 eV, against a mark of 25%), and 11 of 12 measured signs were right. The largest error was 87% (2.6 eV), for O on diamond, where the search found a rebuilt layer that the real surface needn't have. No binding energy was checked on a semiconductor. Against nine measured enthalpies of reactions among main-group gases, the bare electronic energies were off by a mean 2% (0.16 eV) in r²SCAN+rVV10, 8% in RPBE, 5% in rev-vdW-DF2 and 2% in HSE06. Against four of tungsten's fluorides, which also lack spin–orbit coupling, r²SCAN+rVV10 overbound by a mean 7% (0.9 eV). Removal energies haven't been checked against measurements, and aren't etch rates. They can jump by several eV between coverages, with how well the hole heals. Of about 1,600 whose remaining atoms another calculation also reached, a fifth were over 10% lower with the rest in its lowest known form. RPBE's removal energies can be far below the others'. In one test each on Si, TiN and HfO₂, relaxing the slabs in RPBE at its own volume raised them by 1, 5 and 19% (up to 0.65 eV), which closed under a fifth of that difference. A second search, twice as hard and from another seed, ended over 0.05 eV a cell above or below the first in 3 of 78 plain overlayers, and in 33 of 76 rebuilt layers. Those 33 differed by a median 3% of the mean reaction energy (0.04 eV), and four by over 10%. On the same structures and one k-point, VASP differed from our DFT code by a mean 0.7% in both 173 reaction energies (0.01 eV) and 100 removal energies (0.03 eV). Lower structures can still have been missed. A rebuilt layer's shift of levels depends on the structure that its search ended in, which all the methods share. In 76 such layers a second search moved it by a mean 22% (0.24 eV) in r²SCAN+rVV10, and by up to 2 eV, with a change of sign. It moved 78 plain overlayers' shifts by a mean 4%, and seven of those by 0.05 to 0.5 eV.", "lowest_structure_in_r²SCAN+rVV10": "Back bonds broken in the cell, besides those of the atoms that were exchanged: 3. Added atoms that lie beneath a neighbour: 0. Atoms other than H, N, O, S and halogens that lie over 1.2 Å from the starting places that they best match: 6 Ge (up to 4.1 Å). New bonds among the surface's own atoms: 3 Ge–Ge.", "reaction_energies_eV (negative is downhill)": [{"reaction": "H(surface) + HBr(g) → Br(surface) + H₂(g)", "mean_from_the_starting_surface": {"r²SCAN+rVV10": -0.63, "RPBE": -0.32, "rev-vdW-DF2": -0.65, "HSE06": -0.36}, "methods_on_its_sign": "they agree", "mean_from_9_to_12_in_the_cell": {"r²SCAN+rVV10": -0.34, "RPBE": -0.15, "rev-vdW-DF2": -0.43, "HSE06": -0.08}}, {"reaction": "H(surface) + 1/2 Br₂(g) → Br(surface) + 1/2 H₂(g)", "mean_from_the_starting_surface": {"r²SCAN+rVV10": -1.15, "RPBE": -0.79, "rev-vdW-DF2": -1.09, "HSE06": -0.9}, "methods_on_its_sign": "they agree"}], "taking_off_an_atom": {"about": "The energy to take one atom of the surface into the gas, alone or with ligands from within 5 Å. PET-MAD-S ranked up to 12 unlike atoms that have enough within that reach, mostly with only their own and the nearest others, and DFT relaxed what the easiest of those left behind. That had no further search, so each value is an upper bound on its reaction's energy in this cell. A lone atom was taken from a modified site. Bonds and moves are net changes, since a like atom can drop into the hole. Only these products were tried.", "from_this_surface": [{"leaves_as": "GeBr(g)", "its_unpaired_electrons_in_r²SCAN+rVV10": 1, "energy_eV": {"r²SCAN+rVV10": 4.01, "RPBE": 2.39, "rev-vdW-DF2": 3.23, "HSE06": 3.64}, "methods_on_the_sign": "they agree", "bonds_cut": {"Ge–Ge": 3}, "net_bonds_gained_by_the_rest": {"Ge–Ge": 1}, "its_ligands": "It had 1 of its 1 ligand already.", "atoms_tried": 5, "largest_move_of_the_rest_Å": 0.63, "doubts": ["Some of these results are doubtful; see the notes after them."], "notes_on_the_results": {"doubts": ["It has little or no gap in r²SCAN+rVV10, and the mesh was chosen for a slab with one."]}}, {"leaves_as": "GeBr₂(g)", "its_unpaired_electrons_in_r²SCAN+rVV10": 0, "energy_eV": {"r²SCAN+rVV10": 2.84, "RPBE": 0.55, "rev-vdW-DF2": 1.84, "HSE06": 2.13}, "methods_on_the_sign": "they agree", "bonds_cut": {"Ge–Ge": 3, "Ge–Br": 1}, "net_bonds_gained_by_the_rest": {"Ge–Ge": 2}, "its_ligands": "It had 1 of its 2 ligands, and took 1 from other atoms.", "atoms_tried": 5, "largest_move_of_the_rest_Å": 1.1, "doubts": ["Some of these results are doubtful; see the notes after them."], "notes_on_the_results": {"doubts": ["It has little or no gap in r²SCAN+rVV10, and the mesh was chosen for a slab with one."]}}, {"leaves_as": "GeBr₄(g)", "its_unpaired_electrons_in_r²SCAN+rVV10": 0, "energy_eV": {"r²SCAN+rVV10": 3.63, "RPBE": 0.52, "rev-vdW-DF2": 2.45, "HSE06": 2.61}, "methods_on_the_sign": "they agree", "bonds_cut": {"Ge–Br": 3, "Ge–Ge": 3}, "net_bonds_gained_by_the_rest": {"Ge–Ge": 1, "Ge–Br": 1}, "its_ligands": "It had 1 of its 4 ligands, and took 3 from other atoms.", "atoms_tried": 4, "largest_move_of_the_rest_Å": 0.94, "doubts": ["Some of these results are doubtful; see the notes after them."], "notes_on_the_results": {"doubts": ["It has little or no gap in r²SCAN+rVV10, and the mesh was chosen for a slab with one."]}}], "from_the_starting_surface": [{"leaves_as": "GeH(g)", "its_unpaired_electrons_in_r²SCAN+rVV10": 1, "energy_eV": {"r²SCAN+rVV10": 5.27, "RPBE": 4.0, "rev-vdW-DF2": 4.51, "HSE06": 5.09}, "methods_on_the_sign": "they agree", "bonds_cut": {"Ge–Ge": 3}, "net_bonds_gained_by_the_rest": {"Ge–Ge": 2}, "its_ligands": "It had 1 of its 1 ligand already.", "atoms_tried": 2, "largest_move_of_the_rest_Å": 1.29, "doubts": ["Some of these results are doubtful; see the notes after them."], "notes_on_the_results": {"doubts": ["It has little or no gap in r²SCAN+rVV10, and the mesh was chosen for a slab with one."]}}]}, "the_modified_layer": {"about": "All in r²SCAN+rVV10, as means over each group. For the surface's own atoms, two numbers are the values before and after the modification. Bonds are judged by distance. A back bond joins two of the starting surface's atoms, other than H and terminal groups, and counts as broken once it's 25% longer or another atom has gone into it. ICOHP (more negative for a stronger covalent bond, and not a bond energy) and the bond order ICOBI come from our DFT code's own, still provisional projection, and compare only between bonds of the same elements. Bader's charges are left out where their basins are in doubt. Löwdin's depend on the projection, and show only trends.", "added_atoms": [{"atoms": "12 Br, bonded to 1 Ge", "height_over_those_Å": 1.89, "Bader_charge_e": -0.42, "Löwdin_charge_e": -0.14, "Br–Ge": {"length_Å": 2.313, "ICOHP_eV": -5.78, "ICOBI": 0.91}}], "lowest_and_highest_added_atom_over_the_starting_top_Å": [-1.54, 2.47], "mean_distance_to_the_nearest_like_added_atom_Å": {"Br": 3.68}, "the_surface's_atoms": [{"atoms": "12 Ge, bonded to 1 Br of the added atoms", "rise_Å": 0.53, "Bader_charge_e": [0.23, 0.41], "change_of_Löwdin_charge_e": 0.17, "back_bonds_an_atom": {"before": 3.2, "kept": 2.8, "broken": 0.5, "new": {"Ge": 0.2}}, "kept_back_bonds": {"to": "Ge", "length_Å": [2.436, 2.442], "ICOHP_eV": [-5.3, -5.19], "ICOBI": [0.913, 0.847]}}], "broken_back_bonds_in_the_cell": 3}, "levels_eV": {"about": "The edges are the highest filled and lowest empty levels on the mesh, from the vacuum over the top face. The whole slab's are often states of its untreated back, so the upper half's take only levels with a third or more of their weight above about the starting slab's middle, and can jump by 1 eV or more as a level crosses that share. They are a thin slab's, which may be surface states, and aren't the bulk's ionisation energy or electron affinity.", "edges": {"r²SCAN+rVV10": {"before": {"whole_slab": [-4.43, -3.41], "upper_half": [-4.43, -3.41]}, "after": {"whole_slab": [-5.86, -4.99], "upper_half": [-5.86, -4.99]}}, "HSE06": {"before": {"whole_slab": [-4.59, -3.19], "upper_half": [-4.59, -3.19]}, "after": {"whole_slab": [-6.08, -4.83], "upper_half": [-6.08, -4.83]}}}, "rise_of_the_vacuum_level_over_the_held_atoms'_potential": {"r²SCAN+rVV10": 1.44, "RPBE": 1.31, "rev-vdW-DF2": 1.31, "HSE06": 1.5}}, "other_structures": {"others_that_r²SCAN+rVV10_relaxed_to_within_0.01_to_0.2_eV_a_cell": 0, "some_with_other_sites_or_bonds (which needn't be the next lowest)": [{"r²SCAN+rVV10_energy_above_this_one_eV_a_cell": 0.42, "added_atoms": "12 Br bonded to 1 Ge. Broken bonds of the surface's own: 0."}]}, "structure": {"about": "Relaxed in r²SCAN+rVV10, in Cartesian Å, and without its 48 deepest atoms.", "cell": [[12.0, 0.0, 0.0], [0.0, 11.313, 0.0], [0.0, 0.0, 30.0]], "added": ["Br 6.00 0.12 14.91", "Br 10.00 0.12 14.91", "Br 2.00 0.12 14.91", "Br 8.00 7.95 13.53", "Br 0.00 7.95 13.53", "Br 4.00 7.95 13.53", "Br 4.00 4.16 13.10", "Br 8.00 4.16 13.10", "Br 0.00 4.16 13.10", "Br 2.00 6.92 10.91", "Br 6.00 6.92 10.91", "Br 10.00 6.92 10.91"], "others": ["Ge 6.00 10.96 12.67", "Ge 10.00 10.96 12.67", "Ge 2.00 10.96 12.67", "Ge 8.00 9.72 12.01", "Ge 12.00 9.72 12.01", "Ge 4.00 9.72 12.01", "Ge 4.00 2.87 11.19", "Ge 8.00 2.87 11.19", "Ge 0.00 2.87 11.19", "Ge 6.00 1.51 11.15", "Ge 10.00 1.51 11.15", "Ge 2.00 1.51 11.15", "Ge 8.00 9.93 9.44", "Ge 0.00 9.93 9.44", "Ge 4.00 9.93 9.44", "Ge 2.00 0.04 9.19", "Ge 6.00 0.04 9.19", "Ge 10.00 0.04 9.19", "Ge 4.00 4.21 9.16", "Ge 8.00 4.21 9.16", "Ge 0.00 4.21 9.16", "Ge 2.00 5.57 9.02", "Ge 6.00 5.57 9.02", "Ge 10.00 5.57 9.02"]}, "run_times": ["r²SCAN+rVV10 relaxation of the starting surface in our DFT code, with other functionals' single points (84 atoms): 1,181 s on 16 vCPUs (AMD EPYC).", "r²SCAN+rVV10 relaxations of a gas in our DFT code, with other functionals' single points, 7 runs (2 to 5 atoms): 29 to 864 s each on 8 vCPUs (AMD EPYC, Intel Xeon).", "relaxations with the treatment undone, on the learned potential PET-MAD-S (1.6): 65 s on 16 vCPUs (AMD EPYC 9755).", "r²SCAN+rVV10 relaxations of the surfaces that products leave behind, in our DFT code, with other functionals' single points, 2 runs (82 atoms): 1,580 to 18,092 s each on 16 vCPUs (AMD EPYC, Intel Xeon 6975P-C).", "HSE06 single points in our DFT code, from r²SCAN+rVV10's states, 2 runs (79 to 84 atoms): 108 to 217 s each on one H100.", "a look for atoms to remove, on the learned potential PET-MAD-S (1.6), 2 runs: 17 to 42 s each on 16 vCPUs (AMD EPYC 9755, Intel Xeon).", "basin hopping on the learned potentials PET-MAD-XS and PET-MAD-S (1.6), 2 runs (84 atoms): 1,747 to 2,059 s each on 16 vCPUs (AMD EPYC).", "random changes to structures, with no calculation: 6 s on 4 vCPUs (AMD EPYC).", "relaxations with a learned potential, and not DFT, 5 runs (84 atoms): 1 to 6 s each on one shared H100.", "r²SCAN+rVV10 relaxations of a coverage's candidates in our DFT code, with other functionals' single points (84 atoms): 2,665 s on 16 vCPUs (AMD EPYC)."]}